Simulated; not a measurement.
{"formula": "La9Ni5O19", "space_group": "Fmm2", "property": "refractive index and optical absorption", "method": {"name": "r²SCAN+U by independent particles, moved to HSE06's gap, without excitons, local fields, phonons or spin–orbit coupling", "program": "dft", "known_error": "We have no test on magnets, and in our tests on 54 other crystals with direct gaps over 1.2 eV, it missed the refractive index measured below the gap by 3% on average."}, "notes": ["HSE06 can hold up moments and open a false gap in a compound that is really a metal, as many with one d electron or a mixed valence are.", "The onsets share the error of HSE06's gap. In our tests on 44 magnetic insulators of 3d metals, HSE06 missed the measured gap, mostly an edge of absorption, by 0.7 eV on average, and was usually too wide.", "The remaining notes are on the crystal's structure and ground state.", "In our tests on oxides of divalent Mn or Ni, the gap in r²SCAN with a U was mostly too narrow, by up to 1.8 eV.", "r²SCAN+U can choose the wrong magnetic order, or give one to a crystal that really has none."], "caution": "Some of these results are doubtful; see the notes after them.", "structure": {"cell": {"a": 5.441, "b": 27.926, "c": 12.404}, "sites": [["La", "4a", 0, 0, 0], ["La", "8c", 0, 0.0906, 0.4573], ["La", "8c", 0, 0.1042, 0.7362], ["La", "8c", 0, 0.1993, 0.2372], ["La", "8c", 0, 0.2018, 0.9632], ["Ni", "4a", 0, 0, 0.6105], ["Ni", "8c", 0, 0.0986, 0.1069], ["Ni", "8c", 0, 0.199, 0.5946], ["O", "4a", 0, 0, 0.4477], ["O", "8b", 0.25, 0.25, 0.1097], ["O", "8c", 0, 0.0825, 0.9209], ["O", "8c", 0, 0.1149, 0.2755], ["O", "8c", 0, 0.1908, 0.7749], ["O", "8c", 0, 0.2118, 0.4216], ["O", "16e", 0.2335, 0.0497, 0.617], ["O", "16e", 0.2488, 0.1475, 0.581]], "relaxed_in": "r²SCAN+U (U = 2.4 eV on Ni)", "starting_structure": "a calculated one from the Materials Project"}, "values": {"refractive_index_at_long_wavelengths": 2.23, "electronic_permittivity": 4.97, "refractive_index_at_589_nm": 2.52, "refractive_index_at_589_nm_by_polarisation": {"along a": 2.7, "along b": 2.78, "along c": 2.18}, "birefringence_at_long_wavelengths": 0.173, "birefringence_at_589_nm": 0.598, "abbe_number": null, "onset_of_direct_absorption_at_1_per_μm_eV": 1.72, "onset_above_band_gap_eV": 0.33, "onset_of_direct_absorption_at_10_per_μm_eV": 1.73, "direct_absorption_at_589_nm_per_μm": 11, "efficiency_of_an_ideal_solar_cell_0.5_μm_thick_by_direct_absorption_percent": 21.4}, "ground_state": {"method": "r²SCAN+U", "program": "dft", "energy_above_hull_meV_per_atom": 66, "magnetic_order": "antiferromagnetic"}, "notes_on_the_results": {"notes": ["Every transition is moved up by 1.00 eV, which makes the least direct gap 1.72 eV, as in HSE06. The band gap in HSE06 is 1.40 eV, and without phonons nothing is absorbed between the two.", "The transition across r²SCAN+U's least direct gap is weak: its Kane energy 2|p|²/m is 0.37 eV, as a mean over polarisations (1.1 along a, 0.00 along b and 0.00 along c). No transition at that point up to 3.0 eV higher has a mean Kane energy of 1 eV. But absorption is strong just above that gap, so the transition across the least direct gap doesn't describe the edge.", "Some polarisation reaches 1 per μm at 1.72 eV, and at 2.79 eV all of them do, a spread of 1.07 eV. By axis, it is first reached at 1.72 eV along a, 1.80 eV along b and 2.79 eV along c.", "Up to 9 eV, the mean ε₂, smoothed by 0.1 eV, has peaks of 2.9 at 2.4 eV, 0.77 at 3.8 eV and 5.1 at 7.2 eV.", "Light of 589 nm lies above the direct gap, so the index there is the real part of a complex one, which we haven't tested and which can change fast with the wavelength. The mean index doesn't rise from 656 nm to 486, where it is 2.21 and 1.86, so it has no Abbe number.", "Sunlight (AM1.5G) offers 33.0 mA/cm² above the band gap of 1.40 eV, of which a film 500 nm thick on a mirror, with no reflection at its front, absorbs 21.4 by direct transitions. With only the radiative loss of a perfect absorber with that gap, a film's efficiency would be 21.4%. With so indirect a gap a real film also absorbs with a phonon's help, as silicon does, and could be far more efficient. That is as uncertain as the absorption near the edge.", "The shift exceeds the gap that it corrects, so the strength of the absorption near the edge is uncertain. Where that absorption is strong, the index is uncertain too, even at long wavelengths. In a magnet one shift for all transitions is crude, and those within an ion's own shell, which colour many such crystals, are missing. r²SCAN+U misplaces the f levels of La, so the transitions from or to them are unreliable.", "The remaining notes are on the crystal's structure and ground state.", "Against the structure on which the magnetic orders were first compared, the lowest one's relaxation shifts atoms by up to 0.07 Å."]}, "run_times": {"this_property": ["HSE06 single point with band energies (66 atoms, 9 k-points, bands at 3 k-points, spin-polarised): 1.7 min on 32 vCPUs (AMD EPYC).", "r²SCAN+U single point with independent-particle optics (66 atoms, 120 k-points, 60-point k-mesh for the optics, 768 bands, k·p interpolation between the k-points, spin-polarised): 10 min on 32 vCPUs (AMD EPYC).", "r²SCAN+U single point with independent-particle optics (66 atoms, 120 k-points, 1 k-point for the optics, 350 empty bands, spin-polarised): 12 min on 32 vCPUs (AMD EPYC).", "Together these used 13 vCPU-hours."]}}